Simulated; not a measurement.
{"material": "Al₀.₀₆₂₅Ga₀.₉₃₇₅P₀.₁₈₇₅Sb₀.₈₁₂₅/Hg₀.₀₆₂₅Cd₀.₅₆₂₅Mg₀.₃₇₅Se on AlP₀.₁₂₅Sb₀.₈₇₅(110)", "family": "junctions between semiconductors of different families", "design": {"substrate": "AlP0.125Sb0.875", "face": "110", "first": "Al0.0625Ga0.9375P0.1875Sb0.8125", "second": "Hg0.0625Cd0.5625Mg0.375Se"}, "junction": "Al₀.₀₆₂₅Ga₀.₉₃₇₅P₀.₁₈₇₅Sb₀.₈₁₂₅/Hg₀.₀₆₂₅Cd₀.₅₆₂₅Mg₀.₃₇₅Se on AlP₀.₁₂₅Sb₀.₈₇₅(110)", "substrate": "AlP0.125Sb0.875", "face": "110", "method": "VASP. Each layer is strained to the substrate's lattice and relaxed in r²SCAN+rVV10. Its band edges are HSE06's, plus the shift that spin–orbit coupling gives the valence edge in r²SCAN. A superlattice of the two, relaxed in r²SCAN, lines them up. An alloy's conduction edge is the centre of its lowest unfolded valley. Its valence edge comes from the centre of its cell's three top levels, split again by the standard three-band formula, with its parents' calculated splitting under this strain and the cell's own strength of spin–orbit coupling.", "check_against_measurements": {"summary": "Against 14 measured junctions between families, the barrier for holes missed by 0.38 eV on average and by up to 0.75. Ten have germanium or its tin alloy as one side, six of them from one laboratory, and all ten steps came out too large in size. Only two join a III–V to a II–VI, and both came out about 0.2 eV too small. The other two, with silicon and copper chloride, came out 0.6 eV too small, and silicon-rich layers were left out of these rules after that was seen. Ten were measured on (001), where the offset depends on the interface's make-up, and all were calculated on (110). Barriers for electrons missed by 0.34 on average, their changes were no better than predicting none, and the gaps weren't scored.", "properties": {"barrier for holes": {"bar": "missed, with values 0.38 eV off on average against a bar of 0.34, though its error in a change is 0.17 where predicting no change has 0.49", "least_change_taken_as_resolved": "0.65 eV"}}, "failed": {"barrier for electrons": "an error in a change of 0.34 eV, against a bar of 0.17 and 0.33 for predicting no change"}}, "limits": "The atoms are at rest and the interfaces abrupt. Each layer is taken as coherent and uniform, whether or not it could be grown so. This method's gaps are mostly too small, by up to about 0.3 eV in cubic III–V compounds, 0.5 in cubic II–VI ones and 0.9 in ZnO, so it can close a narrow gap that is really open. Real interfaces between families mix and dope each other, which is left out. Against the centre of the top levels in cells of 256 atoms, in r²SCAN without spin–orbit coupling, an alloy's valence edge was mostly within 0.04 eV, but up to 0.12 too low in alloys of very unlike anions, whose highest, partly localised level lay up to 0.18 above it. The small cell also mixes the valleys, so the conduction edge can lie 0.3 eV above the cell's lowest level, and is then uncertain by about 0.1.", "definition": "A barrier is the step in energy that a carrier meets in passing from the first layer into the second, as the mean of the superlattice's two interfaces. For electrons it is the second layer's conduction edge less the first's, and for holes the first layer's valence edge less the second's.", "barriers_eV": {"HSE06": {"electrons": -0.276, "holes": 1.587}, "HSE06 with spin–orbit coupling": {"electrons": -0.276, "holes": 1.645}}, "alignment_as_calculated": "of type II, with electrons in the second layer and holes in the first, whose edges lie 0.24 eV apart (within the method's error of touching), though its smaller barrier is near enough to zero for the method's error to change the type", "first_layer": {"material": "Al0.0625Ga0.9375P0.1875Sb0.8125", "cell": "one special quasirandom structure of 32 atoms", "unstrained_a_by_Vegards_law_A": 5.986, "mean_strain_in_plane_percent": 1.52, "strain_along_growth_axis_percent": -0.73, "mean_tensile_stress_in_plane_GPa": 2.0, "mean_bond_lengths_A": {"Al–P": 2.398, "Al–Sb": 2.693, "Ga–P": 2.45, "Ga–Sb": 2.652}, "band_gap_eV": {"HSE06": 0.675, "HSE06 with spin–orbit coupling": 0.52}, "HSE06_valleys_above_conduction_edge_eV": {"Γ": [0.0], "L": [0.26, 0.23, 0.44, 0.44], "X": [0.73, 0.73, 0.64], "Δ": [0.66, 0.66, 0.66]}, "splitting_of_top_two_valence_bands_from_its_parents_under_this_strain_eV": 0.12, "small_cells_own_highest_level_above_the_valence_edge_eV": 0.012, "structure_before_relaxing": {"cell_A": [[8.594, 0.0, 0.0], [0.0, 12.154, 0.0], [0.0, 0.0, 8.389]], "symbols": ["Al", "P", "Ga", "Sb", "Ga", "Sb", "Ga", "Sb", "Ga", "Sb", "Ga", "Sb", "Ga", "Sb", "Ga", "Sb", "Ga", "P", "Ga", "Sb", "Ga", "Sb", "Ga", "Sb", "Ga", "P", "Ga", "Sb", "Ga", "Sb", "Ga", "Sb"], "positions_A": [[0.0, 0.0, 1.049], [0.0, 1.519, 3.146], [2.149, 3.038, 3.146], [2.149, 4.558, 1.049], [0.0, 0.0, 5.243], [0.0, 1.519, 7.341], [2.149, 3.038, 7.341], [2.149, 4.558, 5.243], [0.0, 6.077, 1.049], [0.0, 7.596, 3.146], [2.149, 9.116, 3.146], [2.149, 10.635, 1.049], [0.0, 6.077, 5.243], [0.0, 7.596, 7.341], [2.149, 9.116, 7.341], [2.149, 10.635, 5.243], [4.297, 0.0, 1.049], [4.297, 1.519, 3.146], [6.446, 3.038, 3.146], [6.446, 4.558, 1.049], [4.297, 0.0, 5.243], [4.297, 1.519, 7.341], [6.446, 3.038, 7.341], [6.446, 4.558, 5.243], [4.297, 6.077, 1.049], [4.297, 7.596, 3.146], [6.446, 9.116, 3.146], [6.446, 10.635, 1.049], [4.297, 6.077, 5.243], [4.297, 7.596, 7.341], [6.446, 9.116, 7.341], [6.446, 10.635, 5.243]]}, "structure_after_relaxing": {"cell_A": [[8.594, 0.0, 0.0], [0.0, 12.154, 0.0], [0.0, 0.0, 8.404]], "symbols": ["Al", "P", "Ga", "Sb", "Ga", "Sb", "Ga", "Sb", "Ga", "Sb", "Ga", "Sb", "Ga", "Sb", "Ga", "Sb", "Ga", "P", "Ga", "Sb", "Ga", "Sb", "Ga", "Sb", "Ga", "P", "Ga", "Sb", "Ga", "Sb", "Ga", "Sb"], "positions_A": [[0.0, 0.085, 1.24], [0.0, 1.525, 3.158], [2.153, 2.819, 3.154], [2.173, 4.528, 1.118], [0.0, 0.067, 5.074], [-0.0, 1.527, 7.343], [2.175, 3.064, 7.349], [2.176, 4.533, 5.182], [0.0, 6.027, 1.079], [-0.0, 7.608, 3.153], [2.302, 8.984, 3.154], [2.176, 10.675, 1.132], [0.0, 6.027, 5.227], [0.0, 7.61, 7.355], [2.157, 9.184, 7.355], [2.177, 10.678, 5.176], [4.297, 0.103, 1.204], [4.297, 1.522, 3.149], [6.441, 2.819, 3.154], [6.421, 4.528, 1.118], [4.297, 0.109, 5.094], [4.297, 1.52, 7.352], [6.42, 3.064, 7.349], [6.418, 4.533, 5.182], [4.297, 6.147, 1.209], [4.297, 7.588, 3.149], [6.292, 8.984, 3.154], [6.418, 10.675, 1.132], [4.297, 6.15, 5.086], [4.297, 7.611, 7.349], [6.438, 9.184, 7.355], [6.417, 10.678, 5.175]]}}, "second_layer": {"material": "Hg0.0625Cd0.5625Mg0.375Se", "cell": "one special quasirandom structure of 32 atoms", "unstrained_a_by_Vegards_law_A": 6.05, "mean_strain_in_plane_percent": 0.45, "strain_along_growth_axis_percent": -0.49, "mean_tensile_stress_in_plane_GPa": 0.4, "mean_bond_lengths_A": {"Cd–Se": 2.651, "Hg–Se": 2.669, "Mg–Se": 2.576}, "band_gap_eV": {"HSE06": 1.986, "HSE06 with spin–orbit coupling": 1.889}, "HSE06_valleys_above_conduction_edge_eV": {"Γ": [0.0], "L": [1.7, 1.7, 1.74, 1.75], "X": [1.99, 1.99, 2.0], "Δ": [2.13, 2.13, 2.13]}, "splitting_of_top_two_valence_bands_from_its_parents_under_this_strain_eV": 0.029, "small_cells_own_highest_level_above_the_valence_edge_eV": 0.015, "structure_before_relaxing": {"cell_A": [[8.594, 0.0, 0.0], [0.0, 12.154, 0.0], [0.0, 0.0, 8.533]], "symbols": ["Cd", "Se", "Hg", "Se", "Mg", "Se", "Cd", "Se", "Mg", "Se", "Mg", "Se", "Mg", "Se", "Cd", "Se", "Cd", "Se", "Cd", "Se", "Cd", "Se", "Cd", "Se", "Cd", "Se", "Mg", "Se", "Mg", "Se", "Cd", "Se"], "positions_A": [[0.0, 0.0, 1.067], [0.0, 1.519, 3.2], [2.149, 3.038, 3.2], [2.149, 4.558, 1.067], [0.0, 0.0, 5.333], [0.0, 1.519, 7.467], [2.149, 3.038, 7.467], [2.149, 4.558, 5.333], [0.0, 6.077, 1.067], [0.0, 7.596, 3.2], [2.149, 9.116, 3.2], [2.149, 10.635, 1.067], [0.0, 6.077, 5.333], [0.0, 7.596, 7.467], [2.149, 9.116, 7.467], [2.149, 10.635, 5.333], [4.297, 0.0, 1.067], [4.297, 1.519, 3.2], [6.446, 3.038, 3.2], [6.446, 4.558, 1.067], [4.297, 0.0, 5.333], [4.297, 1.519, 7.467], [6.446, 3.038, 7.467], [6.446, 4.558, 5.333], [4.297, 6.077, 1.067], [4.297, 7.596, 3.2], [6.446, 9.116, 3.2], [6.446, 10.635, 1.067], [4.297, 6.077, 5.333], [4.297, 7.596, 7.467], [6.446, 9.116, 7.467], [6.446, 10.635, 5.333]]}, "structure_after_relaxing": {"cell_A": [[8.594, 0.0, 0.0], [0.0, 12.154, 0.0], [0.0, 0.0, 8.514]], "symbols": ["Cd", "Se", "Hg", "Se", "Mg", "Se", "Cd", "Se", "Mg", "Se", "Mg", "Se", "Mg", "Se", "Cd", "Se", "Cd", "Se", "Cd", "Se", "Cd", "Se", "Cd", "Se", "Cd", "Se", "Mg", "Se", "Mg", "Se", "Cd", "Se"], "positions_A": [[-0.001, -0.034, 1.073], [-0.022, 1.478, 3.248], [2.129, 3.055, 3.21], [2.097, 4.635, 1.059], [0.001, -0.011, 5.334], [-0.001, 1.485, 7.415], [2.138, 3.055, 7.447], [2.147, 4.672, 5.341], [-0.001, 6.128, 1.084], [0.0, 7.611, 3.195], [2.137, 9.081, 3.21], [2.146, 10.562, 1.108], [-0.002, 6.087, 5.282], [0.001, 7.504, 7.433], [2.132, 9.084, 7.424], [2.086, 10.63, 5.269], [4.296, -0.046, 1.065], [4.308, 1.523, 3.194], [6.455, 3.064, 3.206], [6.504, 4.624, 1.072], [4.297, -0.056, 5.322], [4.301, 1.524, 7.45], [6.459, 3.067, 7.442], [6.446, 4.663, 5.318], [4.304, 6.109, 1.092], [4.297, 7.662, 3.254], [6.458, 9.081, 3.211], [6.447, 10.56, 1.108], [4.298, 6.082, 5.287], [4.298, 7.562, 7.387], [6.464, 9.084, 7.423], [6.51, 10.63, 5.269]]}}, "superlattice_before_relaxing": {"cell_A": [[8.594, 0.0, 0.0], [0.0, 12.154, 0.0], [0.0, 0.0, 33.836]], "symbols": ["Al", "P", "Ga", "Sb", "Ga", "Sb", "Ga", "Sb", "Ga", "Sb", "Ga", "Sb", "Ga", "Sb", "Ga", "Sb", "Ga", "P", "Ga", "Sb", "Ga", "Sb", "Ga", "Sb", "Ga", "P", "Ga", "Sb", "Ga", "Sb", "Ga", "Sb", "Al", "P", "Ga", "Sb", "Ga", "Sb", "Ga", "Sb", "Ga", "Sb", "Ga", "Sb", "Ga", "Sb", "Ga", "Sb", "Ga", "P", "Ga", "Sb", "Ga", "Sb", "Ga", "Sb", "Ga", "P", "Ga", "Sb", "Ga", "Sb", "Ga", "Sb", "Cd", "Se", "Hg", "Se", "Mg", "Se", "Cd", "Se", "Mg", "Se", "Mg", "Se", "Mg", "Se", "Cd", "Se", "Cd", "Se", "Cd", "Se", "Cd", "Se", "Cd", "Se", "Cd", "Se", "Mg", "Se", "Mg", "Se", "Cd", "Se", "Cd", "Se", "Hg", "Se", "Mg", "Se", "Cd", "Se", "Mg", "Se", "Mg", "Se", "Mg", "Se", "Cd", "Se", "Cd", "Se", "Cd", "Se", "Cd", "Se", "Cd", "Se", "Cd", "Se", "Mg", "Se", "Mg", "Se", "Cd", "Se"], "positions_A": [[0.0, 0.085, 1.24], [0.0, 1.525, 3.158], [2.153, 2.819, 3.154], [2.173, 4.528, 1.118], [0.0, 0.067, 5.074], [8.594, 1.527, 7.343], [2.175, 3.064, 7.349], [2.176, 4.533, 5.182], [0.0, 6.027, 1.079], [8.594, 7.608, 3.153], [2.302, 8.984, 3.154], [2.176, 10.675, 1.132], [0.0, 6.027, 5.227], [0.0, 7.61, 7.355], [2.157, 9.184, 7.355], [2.177, 10.678, 5.176], [4.297, 0.103, 1.204], [4.297, 1.522, 3.149], [6.441, 2.819, 3.154], [6.421, 4.528, 1.118], [4.297, 0.109, 5.094], [4.297, 1.52, 7.352], [6.42, 3.064, 7.349], [6.418, 4.533, 5.182], [4.297, 6.147, 1.209], [4.297, 7.588, 3.149], [6.292, 8.984, 3.154], [6.418, 10.675, 1.132], [4.297, 6.15, 5.086], [4.297, 7.611, 7.349], [6.438, 9.184, 7.355], [6.417, 10.678, 5.175], [0.0, 0.085, 9.643], [0.0, 1.525, 11.562], [2.153, 2.819, 11.557], [2.173, 4.528, 9.521], [0.0, 0.067, 13.477], [8.594, 1.527, 15.747], [2.175, 3.064, 15.753], [2.176, 4.533, 13.586], [0.0, 6.027, 9.483], [8.594, 7.608, 11.556], [2.302, 8.984, 11.557], [2.176, 10.675, 9.535], [0.0, 6.027, 13.63], [0.0, 7.61, 15.758], [2.157, 9.184, 15.759], [2.177, 10.678, 13.579], [4.297, 0.103, 9.608], [4.297, 1.522, 11.552], [6.441, 2.819, 11.557], [6.421, 4.528, 9.521], [4.297, 0.109, 13.498], [4.297, 1.52, 15.756], [6.42, 3.064, 15.753], [6.418, 4.533, 13.586], [4.297, 6.147, 9.612], [4.297, 7.588, 11.552], [6.292, 8.984, 11.557], [6.418, 10.675, 9.536], [4.297, 6.15, 13.489], [4.297, 7.611, 15.753], [6.438, 9.184, 15.759], [6.417, 10.678, 13.579], [8.594, 12.12, 17.88], [8.573, 1.478, 20.055], [2.129, 3.055, 20.017], [2.097, 4.635, 17.866], [0.001, 12.143, 22.141], [8.593, 1.485, 24.223], [2.138, 3.055, 24.255], [2.147, 4.672, 22.148], [8.594, 6.128, 17.891], [0.0, 7.611, 20.002], [2.137, 9.081, 20.017], [2.146, 10.562, 17.915], [8.592, 6.087, 22.089], [0.001, 7.504, 24.24], [2.132, 9.084, 24.231], [2.086, 10.63, 22.076], [4.296, 12.108, 17.872], [4.308, 1.523, 20.001], [6.455, 3.064, 20.013], [6.504, 4.624, 17.879], [4.297, 12.098, 22.129], [4.301, 1.524, 24.257], [6.459, 3.067, 24.249], [6.446, 4.663, 22.125], [4.304, 6.109, 17.899], [4.297, 7.662, 20.061], [6.458, 9.081, 20.018], [6.447, 10.56, 17.915], [4.298, 6.082, 22.094], [4.298, 7.562, 24.194], [6.464, 9.084, 24.23], [6.51, 10.63, 22.076], [8.594, 12.12, 26.395], [8.573, 1.478, 28.569], [2.129, 3.055, 28.531], [2.097, 4.635, 26.381], [0.001, 12.143, 30.656], [8.593, 1.485, 32.737], [2.138, 3.055, 32.769], [2.147, 4.672, 30.662], [8.594, 6.128, 26.406], [0.0, 7.611, 28.517], [2.137, 9.081, 28.532], [2.146, 10.562, 26.43], [8.592, 6.087, 30.603], [0.001, 7.504, 32.754], [2.132, 9.084, 32.745], [2.086, 10.63, 30.59], [4.296, 12.108, 26.386], [4.308, 1.523, 28.516], [6.455, 3.064, 28.528], [6.504, 4.624, 26.393], [4.297, 12.098, 30.644], [4.301, 1.524, 32.772], [6.459, 3.067, 32.763], [6.446, 4.663, 30.639], [4.304, 6.109, 26.413], [4.297, 7.662, 28.576], [6.458, 9.081, 28.532], [6.447, 10.56, 26.429], [4.298, 6.082, 30.608], [4.298, 7.562, 32.708], [6.464, 9.084, 32.745], [6.51, 10.63, 30.59]]}, "superlattice_after_relaxing": {"cell_A": [[8.594, 0.0, 0.0], [0.0, 12.154, 0.0], [0.0, 0.0, 33.836]], "symbols": ["Al", "P", "Ga", "Sb", "Ga", "Sb", "Ga", "Sb", "Ga", "Sb", "Ga", "Sb", "Ga", "Sb", "Ga", "Sb", "Ga", "P", "Ga", "Sb", "Ga", "Sb", "Ga", "Sb", "Ga", "P", "Ga", "Sb", "Ga", "Sb", "Ga", "Sb", "Al", "P", "Ga", "Sb", "Ga", "Sb", "Ga", "Sb", "Ga", "Sb", "Ga", "Sb", "Ga", "Sb", "Ga", "Sb", "Ga", "P", "Ga", "Sb", "Ga", "Sb", "Ga", "Sb", "Ga", "P", "Ga", "Sb", "Ga", "Sb", "Ga", "Sb", "Cd", "Se", "Hg", "Se", "Mg", "Se", "Cd", "Se", "Mg", "Se", "Mg", "Se", "Mg", "Se", "Cd", "Se", "Cd", "Se", "Cd", "Se", "Cd", "Se", "Cd", "Se", "Cd", "Se", "Mg", "Se", "Mg", "Se", "Cd", "Se", "Cd", "Se", "Hg", "Se", "Mg", "Se", "Cd", "Se", "Mg", "Se", "Mg", "Se", "Mg", "Se", "Cd", "Se", "Cd", "Se", "Cd", "Se", "Cd", "Se", "Cd", "Se", "Cd", "Se", "Mg", "Se", "Mg", "Se", "Cd", "Se"], "positions_A": [[0.001, 0.225, 1.222], [0.001, 1.7, 3.114], [2.15, 3.002, 3.154], [2.183, 4.656, 1.098], [0.0, 0.242, 5.033], [8.594, 1.701, 7.305], [2.173, 3.238, 7.354], [2.175, 4.706, 5.186], [0.0, 6.115, 1.068], [8.595, 7.794, 3.076], [2.302, 9.181, 3.141], [2.168, 10.832, 1.102], [0.0, 6.204, 5.16], [0.001, 7.775, 7.309], [2.153, 9.349, 7.357], [2.174, 10.847, 5.181], [4.298, 0.211, 1.237], [4.298, 1.702, 3.121], [6.446, 3.002, 3.153], [6.413, 4.655, 1.096], [4.298, 0.275, 5.064], [4.298, 1.692, 7.323], [6.422, 3.238, 7.354], [6.419, 4.706, 5.184], [4.298, 6.246, 1.256], [4.298, 7.776, 3.117], [6.294, 9.181, 3.141], [6.427, 10.833, 1.104], [4.297, 6.322, 5.051], [4.298, 7.784, 7.311], [6.442, 9.349, 7.357], [6.421, 10.847, 5.181], [0.0, 0.255, 9.595], [0.0, 1.698, 11.501], [2.154, 2.989, 11.562], [2.172, 4.706, 9.526], [0.001, 0.246, 13.398], [8.596, 1.654, 15.66], [2.16, 3.172, 15.756], [2.177, 4.699, 13.608], [0.0, 6.206, 9.451], [8.594, 7.775, 11.538], [2.301, 9.158, 11.581], [2.173, 10.839, 9.541], [0.0, 6.199, 13.615], [0.0, 7.682, 15.794], [2.12, 9.243, 15.713], [2.176, 10.864, 13.611], [4.298, 0.261, 9.57], [4.298, 1.689, 11.505], [6.441, 2.99, 11.564], [6.422, 4.706, 9.527], [4.297, 0.305, 13.454], [4.297, 1.653, 15.725], [6.435, 3.17, 15.757], [6.418, 4.698, 13.611], [4.297, 6.323, 9.566], [4.297, 7.761, 11.5], [6.294, 9.158, 11.581], [6.422, 10.839, 9.54], [4.297, 6.315, 13.409], [4.298, 7.757, 15.628], [6.475, 9.244, 15.712], [6.42, 10.865, 13.61], [8.594, 12.047, 17.801], [8.57, 1.284, 20.088], [2.13, 2.849, 20.022], [2.119, 4.477, 17.862], [0.003, 11.945, 22.168], [8.594, 1.295, 24.25], [2.134, 2.882, 24.241], [2.146, 4.502, 22.135], [8.591, 5.949, 17.997], [-0.001, 7.427, 20.089], [2.139, 8.881, 20.014], [2.138, 10.408, 17.91], [8.589, 5.911, 22.166], [-0.001, 7.338, 24.289], [2.132, 8.919, 24.229], [2.088, 10.445, 22.058], [4.295, 11.995, 17.808], [4.308, 1.326, 20.028], [6.451, 2.862, 20.019], [6.478, 4.465, 17.876], [4.297, 11.921, 22.165], [4.298, 1.348, 24.291], [6.461, 2.888, 24.238], [6.446, 4.489, 22.115], [4.302, 6.062, 17.815], [4.298, 7.476, 20.096], [6.456, 8.883, 20.013], [6.454, 10.408, 17.908], [4.3, 5.91, 22.133], [4.298, 7.388, 24.229], [6.462, 8.922, 24.229], [6.508, 10.446, 22.057], [8.594, 11.963, 26.458], [8.574, 1.307, 28.654], [2.13, 2.894, 28.511], [2.098, 4.468, 26.366], [0.003, 11.947, 30.738], [8.594, 1.348, 32.857], [2.171, 2.974, 32.754], [2.148, 4.542, 30.619], [8.59, 5.942, 26.437], [-0.0, 7.44, 28.531], [2.134, 8.899, 28.514], [2.146, 10.395, 26.432], [8.589, 5.94, 30.628], [-0.0, 7.409, 32.77], [2.147, 9.053, 32.817], [2.081, 10.453, 30.549], [4.295, 11.95, 26.441], [4.306, 1.352, 28.585], [6.454, 2.894, 28.51], [6.5, 4.451, 26.381], [4.297, 11.896, 30.708], [4.3, 1.363, 32.838], [6.425, 2.98, 32.746], [6.445, 4.529, 30.592], [4.304, 5.95, 26.467], [4.299, 7.493, 28.646], [6.461, 8.901, 28.515], [6.446, 10.395, 26.432], [4.302, 5.945, 30.716], [4.299, 7.429, 32.877], [6.449, 9.054, 32.819], [6.517, 10.454, 30.55]]}, "run_times": ["r²SCAN+rVV10 relaxation of a strained layer in VASP, 2 runs (32 atoms): 2,000 to 3,337 s each on 16 vCPUs (Intel Xeon).", "r²SCAN and HSE06 levels of a strained layer in VASP, 2 runs (32 atoms): 1,940 to 2,080 s each on 16 vCPUs (AMD EPYC).", "r²SCAN levels of a strained layer, without and with spin–orbit coupling, in VASP, 2 runs (32 atoms): 673 to 742 s each on 16 vCPUs (Intel Xeon).", "r²SCAN relaxation of the superlattice in VASP (128 atoms): 4,105 s on 60 vCPUs (AMD EPYC)."]}